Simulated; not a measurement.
{"material": "amorphous Sn₇₉Ga₂₁ oxide", "nominal_atomic_percent": {"Ga": 7.25, "O": 65.46, "Sn": 27.29}, "how_its_cells_were_made": "The learned potential PET-MAD-S 1.6 cooled 6 melts of about 100 atoms (starting temperature 3200 to 3500 K) at 71 to 78 K/ps, with its pressure corrected to DFT's, to 45% of their starting temperature, and then to 300 K in a few ps. VASP, in r²SCAN+rVV10 without spin, then relaxed each glass's atoms and volume at 0 K. Springs kept the hot anions from pairing. So fast a quench leaves more disorder than a real glass has, and the composition may really crystallise or unmix.", "cell": "Number 5 of 6. One cell's values scatter about the glass's.", "atoms_in_the_cell": {"Ga": 8, "O": 66, "Sn": 27}, "structure": {"method": "A learned potential's quench, last relaxed in r²SCAN+rVV10 by our DFT code.", "cubic_cell_side_angstrom": 10.744, "positions_angstrom": {"Ga": [[2.18, 0.98, 4.15], [1.93, 4.03, 6.77], [2.57, 0.58, 10.18], [4.92, 6.61, 3.56], [9.67, 7.98, 6.28], [10.38, 2.73, 2.75], [4.97, 1.82, 3.16], [3.62, 6.52, 1.03]], "O": [[7.08, 0.43, 10.62], [7.87, 8.48, 5.13], [0.32, 1.17, 7.44], [7.7, 9.69, 2.17], [9.1, 10.04, 9.16], [8.26, 4.87, 8.38], [6.81, 6.81, 9.69], [6.36, 5.74, 2.79], [5.61, 0.41, 4.49], [9.51, 5.94, 5.69], [0.52, 8.12, 7.5], [3.17, 2.29, 3.2], [4.76, 5.94, 5.22], [0.54, 2.15, 4.28], [0.76, 0.85, 9.95], [3.21, 3.0, 7.82], [5.24, 0.79, 8.83], [10.52, 7.9, 4.51], [0.93, 5.06, 4.4], [2.73, 7.8, 5.09], [7.7, 2.6, 0.84], [5.34, 3.05, 1.73], [5.29, 7.7, 1.2], [9.1, 4.11, 3.17], [8.59, 7.12, 2.82], [3.56, 2.1, 10.53], [10.07, 1.28, 1.72], [5.93, 3.25, 9.61], [10.53, 6.4, 9.86], [2.83, 8.02, 2.08], [3.13, 4.03, 5.39], [9.96, 3.63, 10.39], [7.24, 0.11, 6.62], [0.15, 6.2, 1.84], [9.84, 9.86, 6.64], [8.74, 8.01, 0.41], [3.75, 9.91, 10.74], [0.95, 8.87, 9.96], [8.83, 2.43, 5.81], [0.98, 10.36, 4.72], [5.22, 0.47, 1.82], [2.04, 6.48, 0.04], [4.44, 5.34, 10.65], [7.06, 4.87, 6.16], [8.9, 0.2, 4.28], [5.63, 7.69, 6.85], [4.87, 5.17, 7.74], [2.67, 1.43, 5.82], [8.41, 7.43, 7.57], [4.56, 9.94, 6.75], [3.58, 5.57, 2.68], [1.09, 3.66, 1.92], [6.5, 9.34, 8.85], [7.8, 5.06, 0.79], [2.93, 10.3, 3.16], [3.39, 7.82, 8.45], [0.15, 3.8, 7.32], [8.62, 2.14, 8.74], [2.2, 5.78, 7.43], [7.47, 1.9, 3.14], [0.09, 9.08, 2.29], [5.23, 8.45, 3.78], [5.87, 3.25, 4.23], [2.73, 10.67, 8.41], [5.68, 2.29, 6.6], [1.7, 3.89, 9.66]], "Sn": [[7.15, 1.53, 5.13], [0.29, 10.06, 8.34], [4.37, 9.41, 2.03], [7.93, 3.74, 9.98], [4.02, 1.17, 7.13], [9.0, 4.27, 6.59], [8.98, 9.03, 3.52], [6.08, 9.32, 5.53], [3.9, 3.95, 9.45], [0.03, 7.87, 0.71], [5.51, 1.71, 0.18], [5.15, 4.1, 5.92], [7.41, 0.48, 8.59], [2.4, 4.15, 3.47], [1.66, 8.74, 3.73], [1.48, 7.07, 8.88], [8.13, 8.29, 9.31], [3.68, 6.97, 6.58], [4.48, 9.49, 8.81], [6.71, 6.17, 7.73], [10.31, 0.79, 5.55], [7.19, 6.88, 1.26], [0.65, 4.88, 0.33], [10.01, 5.91, 3.71], [8.2, 0.76, 1.6], [7.1, 3.85, 2.44], [0.12, 2.51, 8.98]]}}, "density": {"method": "The volume that VASP's r²SCAN+rVV10 gave after the learned potential's quench.", "known_error": "It was 4% from the measured density (root mean square) in 45 oxide glasses and dense films.", "g_per_cm3": 6.45}, "thermal_conductivity": {"method": "Calculated by the harmonic theory of Allen and Feldman, in r²SCAN+rVV10 without spin, by our plane-wave PAW DFT code. That relaxed the cell's atoms again at its volume, to 0.003 eV/Å, and found its force constants by perturbation theory, at 500 eV and Γ. They were interpolated to 4×4×4 wavevectors, with the long-ranged forces of the Born charges. A mode's diffusivity sums its couplings to the others by the heat flux, and we gave that sum's delta function a Gaussian's standard deviation of 1.1 meV, which is four spacings of the lower half of the modes. The modes have Bose–Einstein statistics, and the structure is frozen at every temperature. Anharmonicity, the long free paths of sound waves, any electrons' heat and a film's interfaces are left out.", "known_error": "It usually reads low, and it failed its check on films. For about 55 bulk oxide glasses at room temperature, it gave a median 0.8 of the measured value, and 0.65 to 1.1 for eight in ten. About a quarter of those were measured as diffusivities, which we multiplied by our own heat capacities. For 19 oxide and nitride films the median was 0.8 too, but that range was 0.5 to 1.6, and it predicted the changes between one laboratory's films no better than assuming none. In–Zn and In–Ga–Zn oxides read 0.45 to 0.75, and no oxide of Hf or Zr could be checked. Other temperatures are nearly unchecked, and the cold values can be much lower still, as Si₃N₄'s was at 100 K.", "at_300_k_w_per_m_k": 0.874, "along_x_y_and_z_at_300_k_w_per_m_k": [0.799, 0.974, 0.848], "by_temperature_w_per_m_k": {"100 K": 0.46, "150 K": 0.622, "200 K": 0.737, "250 K": 0.817, "300 K": 0.874, "400 K": 0.944, "500 K": 0.982, "600 K": 1.01}}, "dielectric_response": {"method": "Perturbation theory in r²SCAN+rVV10 by our DFT code, on a shifted 2×2×2 mesh, with the ions' part from the harmonic modes at Γ. One soft mode can dominate that part in a cell.", "known_error": "These weren't themselves checked against measurements. In 356 oxide cells both constants were a median 2% above those of a method in VASP, whose static constant erred by about 25% against measured oxides. That one was 1.6 to 1.8 times too high for five of nine films with much La or Zr, and only 0.4 to 0.6 of the four highest measured constants, those of Nb₂O₅, SrTa₂O₆, LaLuO₃ and a bismuth borate.", "electronic_dielectric_constant": 4.31, "static_dielectric_constant": 15.3, "mean_born_charges_e": {"Ga": 3.15, "O": -2.08, "Sn": 4.15}}, "run_times": ["r²SCAN+rVV10 relaxation, perturbation theory with a field and Allen–Feldman sums in our DFT code (101 atoms): 693 s on 16 vCPUs (AMD EPYC)."]}